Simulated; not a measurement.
{"formula": "CaIn2O4", "space_group": "Cmcm", "property": "band gap under pressure", "method": {"name": "r²SCAN, from cells of slightly less and more volume with the shape and atoms relaxed, at 0 K", "program": "dft", "known_error": "In our tests of r²SCAN on nine mostly stiff crystals without moments, the gap's dE/d ln V was on average 1.0 eV from the measured one and its dE/dP 7 meV per GPa, though a soft crystal's error per GPa can be many times that."}, "notes": ["The remaining notes are on the crystal's structure and ground state.", "The gap of an oxide of Zn, Cd, In or tetravalent Sn in r²SCAN is often half the real one."], "caution": "The crystal's structure or ground state is in some doubt; see the notes after the results.", "structure": {"cell": {"a": 3.201, "b": 10.573, "c": 10.459}, "sites": [["Ca", "4c", 0, 0.1118, 0.25], ["In", "8f", 0, 0.3659, 0.0725], ["O", "4a", 0, 0, 0], ["O", "4c", 0, 0.4568, 0.25], ["O", "8f", 0, 0.2727, 0.6125]], "relaxed_in": "r²SCAN", "starting_structure": "a guess, made by putting other elements into another crystal's structure, and relaxing or resizing it with learned potentials"}, "values": {"gap_slope_with_pressure_meV_per_GPa": 34.3, "gap_slope_with_log_volume_eV": -5.28, "least_direct_gap_slope_with_log_volume_eV": -5.8, "hydrostatic_bulk_modulus_GPa": 154}, "ground_state": {"method": "r²SCAN", "program": "dft", "energy_above_hull_meV_per_atom": 14, "band_gap_eV": 2.36, "magnetic_order": "none"}, "notes_on_the_results": {"notes": ["With 2% less and more volume (steps of 0.02 in ln V), and the shape and atoms relaxed, the pressure changes by +3.22 and −2.93 GPa, which is a bulk modulus of 154 GPa. Each 1% of volume changes a by 0.34%, b by 0.30% and c by 0.36%.", "The r²SCAN gap changes by +107 meV when squeezed and by −104 meV when stretched, so dE/d ln V is −5.28 eV and dE/dP is 34.3 meV per GPa.", "The least direct gap changes by +117 meV when squeezed and by −115 meV when stretched, so its dE/d ln V is −5.80 eV and its dE/dP is 37.7 meV per GPa.", "The remaining notes are on the crystal's structure and ground state.", "The crystal lies 14 meV per atom above another structure of this formula, one built by analogy with a form of SrIn₂O₄, in space group Pnma."]}, "run_times": {"this_property": ["r²SCAN relaxation in a fixed cell, 6 runs (14 atoms, 240 k-points): from 12 s to 17 s (both of those: 3 steps) on 16 vCPUs (AMD EPYC), summing to 87 s.", "r²SCAN single point with band energies, 3 runs (14 atoms, 80 k-points, bands at 28 k-points): 23 s each on 4 vCPUs (AMD EPYC), summing to 69 s.", "Together these used 28 vCPU-minutes."]}}